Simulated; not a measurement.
{"formula": "BaAuSF", "space_group": "Cmme", "property": "point defect", "of": {"defect": "Au on Ba's site"}, "method": {"name": "r²SCAN supercell at one k-point, searched from several starting structures in PBEsol, relaxed in VASP, given its energies by single points in our DFT code, corrected for its size, and set against HSE06's band edges", "program": "VASP 6.6.1 for the supercells' structures, with our DFT code for their energies, our DFT code for the band edges and the permittivity, and pydefect 0.10.1 for the correction", "known_error": "This sort of defect wasn't checked systematically, but donors' levels deeper than 0.1 eV were 0.4 eV from measured ones on average, and anion vacancies' 0.6 eV; formation energies were 0.5 eV off for Schottky and Frenkel pairs, nearly all in halides, and a like calculation of neutral oxygen vacancies was 0.8 eV off. All those tests but the oxygen vacancies' had VASP's energies for the supercells, and not our DFT code's. The cells weren't relaxed again in our DFT code, which would usually change the energies only slightly. A capture's relaxation and emission peak are more sensitive to that."}, "notes": ["Charges from +1 to −3 were calculated, in a supercell of 48 atoms whose images lie 9.9 Å apart. There, at one mean-value k-point, away from Γ, VASP relaxed 21 defect structures with PBEsol, and then, with r²SCAN, the best at each charge that the defect held. A relaxation stops, often at its first step in the second functional, once it is predicted to gain under 4 meV more in the first or 8 meV in the second, and that gain is counted. One that runs out of steps may have up to 50 meV left. The size correction (after Kumagai and Oba) uses a static permittivity of 10.0 to 11.9 by axis.", "The remaining notes are on the crystal's structure and ground state.", "In our tests on compounds of Rh, Ir, Pd, Pt or Au with oxygen or a halogen, the gap in r²SCAN was typically 30 to 50% narrower than HSE06's, which may itself be too wide.", "With spin–orbit coupling a gap in r²SCAN is usually too narrow, so it needn't be nearer the real one than the gap without."], "caution": "Some of these results are doubtful; see the notes after them.", "values": {"host_band_gap_eV": 2.36, "stable_charges": [0, -1, -2, -3], "further_charges_may_be_stable": true, "transition_levels": [{"charges": "0/-1", "above_valence_band_eV": null, "below_conduction_band_eV": null}, {"charges": "-1/-2", "above_valence_band_eV": 2.04, "below_conduction_band_eV": 0.32}, {"charges": "-2/-3", "above_valence_band_eV": 2.21, "below_conduction_band_eV": 0.15}], "formation_energy_with_fermi_level_at_valence_band_top_eV": {"0": null, "-1": 2.27, "-2": 4.32, "-3": 6.53}, "formation_energy_with_fermi_level_in_mid_gap_eV": 1.1, "growth_for_these_energies": {"favours_the_defect": "most", "chemical_potentials_from_elements_at_0_K_eV": {"Au": -0.08, "Ba": -5.18}, "in_equilibrium_with": ["solid BaF₂ from the Materials Project", "solid AuS from our own calculations", "solid Au₂S from the Materials Project"]}, "opposite_growth": {"chemical_potentials_from_elements_at_0_K_eV": {"Au": 0.0, "Ba": -4.03}, "in_equilibrium_with": ["elemental Au", "solid BaF₂ from the Materials Project", "solid BaS from the Materials Project"], "adds_to_formation_energy_eV": 1.07}, "unpaired_electrons": {"-1": 0, "-2": 1, "-3": 0}, "capture_of_a_carrier": {"charge_before": -2, "captures": "hole", "zero_phonon_line_eV": 2.04, "relaxation_energy_eV": 0.59, "mean_phonon_energy_meV": 18, "huang_rhys_factor": null, "classical_barrier_to_nonradiative_capture_eV": null, "emission_peak_if_radiative_eV": 1.45, "emission_width_at_300_K_eV": 0.42}}, "structure": {"cell": {"a": 6.247, "b": 6.217, "c": 9.185}, "sites": [["Ba", "4g", 0, 0.25, 0.3389], ["Au", "4e", 0.25, 0.25, 0], ["S", "4g", 0, 0.25, 0.8078], ["F", "4b", 0.25, 0, 0.5]], "relaxed_in": "r²SCAN", "starting_structure": "a guess, made by putting other elements into another crystal's structure, and relaxing or resizing it with learned potentials"}, "ground_state": {"method": "r²SCAN", "program": "our DFT code", "energy_above_hull_meV_per_atom": 0, "magnetic_order": "none"}, "notes_on_the_results": {"notes": ["Aligned by the mean electrostatic potential, HSE06's valence-band top lies 0.37 eV below r²SCAN's, and its conduction-band bottom 0.08 eV above r²SCAN's, whose gap is 1.91 eV with the supercell's settings. These values leave out spin–orbit coupling, which narrows the ground state's gap by 0.19 eV. Unless it is said below, a deep level stays put while those edges move, so its depth changes by that edge's shift.", "The formation energies and levels are from single points in our DFT code with r²SCAN, at the same k-point, on the structures that VASP relaxed: the perfect cell's and the defect's at charges of +1, 0, −1, −2 and −3, and also as the trapped hole distorts it. The elements' energies are our DFT code's too, as the chemical potentials are. The structures, the spins, the orbitals that decide which states count, the band masses and the relaxation that follows a capture are VASP's. So are r²SCAN's own gap and band edges above.", "The level (0/−1) isn't settled: at a charge of 0, its hole might trap itself in so polar a crystal, and no distortion that would trap it was calculated. It isn't known whether the defect can turn positive.", "At a charge of −1, it has 2 S at 2.32 to 2.37 Å and 1 Au at 2.74 Å, where Ba had 4 F at 2.65 Å and 4 S at 3.39 Å (of which 2 S are now 4.51 to 4.58 Å away and 4 F are now 3.06 to 5.04 Å away), and lies 2.1 Å off the site. At a charge of −2, with one unpaired electron and 69% of the atoms' spin on one Au and one S, it has 3 S at 2.47 to 3.50 Å and 2 Au at 2.86 Å, where Ba had 4 F at 2.65 Å and 4 S at 3.39 Å (of which 1 S is now 4.20 Å away and 4 F are now 3.21 to 4.06 Å away), and lies 1.3 Å off the site. At a charge of −3, it has 2 Au at 2.85 to 2.88 Å, 3 S at 3.25 to 3.52 Å, 2 F at 3.31 Å and 2 Ba at 3.90 to 3.95 Å, where Ba had 4 F at 2.65 Å and 4 S at 3.39 Å (of which 1 S is now 3.76 Å away and 2 F are now 3.57 to 3.62 Å away), and lies 0.7 Å off the site.", "At a charge of +1 it or the atoms near it can rearrange, but the best such structure that was found seems to miss being stable by 0.79 eV (which isn't settled) where it comes nearest: it has 4 S at 2.45 to 3.31 Å and 2 Au at 2.75 Å, where Ba had 4 F at 2.65 Å and 4 S at 3.39 Å (of which 4 F are now 3.52 to 3.66 Å away), and lies 1.1 Å off the site.", "At a charge of −2 the defect can capture a hole from the valence-band top, which frees 2.04 eV. The atoms then move, by 20.8 amu^½ Å in mass-weighted distance, and give 0.59 eV to phonons, so the emission peaks at 1.45 eV. Of that relaxation, 0.17 eV is the correction for the cell's size, mostly for the ions' polarisation beyond it. The motion and its forces are only those within the cell. By the forces that set off that motion, the phonons' mean energy is 18 meV. That makes the band 0.24 eV wide at half its height in the cold, and 0.42 eV at 300 K. The classical barrier to capture and the Huang–Rhys factor are too sensitive to the small forces that were left on the initial structure to be given. Any error in HSE06's gap passes into these energies. Stiff modes rule the phonons' mean energy, and far softer ones the atoms' motion, so a Huang–Rhys factor made from that energy couldn't be trusted. This isn't the light of a transition within Au's own d or f shells, which wasn't calculated. In our tests in GaN, this method's emission peaks were 0.15 to 0.9 eV too low.", "Where Au has a partly filled d or f shell, its levels are less sure, since r²SCAN misplaces such a shell. That near the conduction-band bottom, and at so high a charge, (−2/−3) may not lie in the gap at all, given the error of the correction for the cell's size.", "This method gives each carrier all of its band edge's move from r²SCAN to HSE06, or none of it, though a carrier may really take a part. Carriers in a wide orbital are given all of it, which raises the calculated state by 0.7 eV at a charge of +1, and may be too much. So the energy at a charge of +1 turns on that, and isn't settled.", "These further numbers aren't settled. By r²SCAN's own states, at +1, 0, −1, −2 and −3, (0/−1) lies 0.26 eV inside the valence band. A carrier in a wide orbital is counted from its band edge there, and moves with it from r²SCAN to HSE06. The energy of so spread a hole depends on the cell. At its one k-point, the perfect crystal's highest filled level lies 0.52 eV below the valence-band top.", "These numbers aren't settled, and are only for information. With the Fermi level at the valence-band top, the formation energy came out at 3.02 eV at a charge of +1 and 2.23 eV or less at 0. A bound isn't a run's energy, but that of the next charge with a weakly bound carrier added.", "F₂ is taken as no richer than at 1000 K and 1 bar, and all else is at 0 K. With the Fermi level less than 0.20 eV below the conduction-band bottom its energy is below zero, so it would form until it had pushed the Fermi level back.", "The size correction reaches 1.6 eV, so the energy at a charge of −3 is less sure. The charge −2 is stable by only 0.09 eV, which is within this method's error, so it may not be stable at all. At a charge of −1 it has moved so far that it is really an interstitial beside a vacancy. Only the nearest neighbours are listed, so longer bonds may be left out."]}, "run_times": {"this_property": ["Our DFT code, HSE06 single point with band energies (8 atoms, 75 k-points, bands at 2 k-points): 29 s on 16 vCPUs (AMD EPYC).", "Our DFT code, r²SCAN single point with band energies (8 atoms, 128 k-points, bands at 4 k-points): 15 s on 4 vCPUs (Intel Xeon).", "Our DFT code, r²SCAN DFPT Γ-point phonons, permittivity and Born charges with their ground state (8 atoms, 72 k-points, further k-points of its own for the field's response): 55 s on 16 vCPUs (AMD EPYC).", "pydefect, finite-size charge corrections, 27 runs: 2 to 3 s each on 4 vCPUs, summing to 56 s.", "Our DFT code, r²SCAN single point, 7 runs (48 atoms, 1 k-point): from 19 s to 83 s (spin-polarised) on 4 vCPUs (Intel Xeon), summing to 5.0 min.", "Our DFT code, r²SCAN single point with band energies (8 atoms, 128 k-points, bands at 16 k-points): 11 s on 4 vCPUs (Intel Xeon).", "Its runs, timed or not, include those on the perfect crystal, and any on an element, but not those behind its hull of competing phases."]}}